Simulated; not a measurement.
{"formula": "YAgCuTe3", "space_group": "P2_1/m", "property": "Bader charges", "method": {"name": "r²SCAN+rVV10, with Bader's analysis of the density", "program": "our DFT code", "known_error": "In our tests on over 100 crystals, our DFT code's and VASP's mean charges of an element differed by 0.01 e in the median, and by about 0.3 e at most, in perchlorates, where our DFT code's match a calculation with all the electrons."}, "notes": ["Sites are numbered by element in the order of the structure's list, and are given only where an element's atoms differ by 0.05 e or more.", "A Bader charge is not an oxidation state: in a salt it's usually smaller, and in an alloy it also counts how the atoms share the space.", "Our own script averages the atoms' charges, and gives any maximum of the density on a bond between two like atoms of a non-metal or metalloid to those atoms.", "Electrons between the atoms, as in an electride, count as an atom's unless the density has a maximum there.", "The values leave out spin–orbit coupling."], "structure": {"cell": {"a": 8.565, "b": 4.166, "c": 8.891, "beta": 97.33}, "sites": [["Ag", "2e", 0.1459, 0.25, 0.1546], ["Y", "2e", 0.6576, 0.25, 0.2372], ["Cu", "2e", 0.5626, 0.25, 0.568], ["Te", "2e", 0.094, 0.25, 0.8339], ["Te", "2e", 0.2571, 0.25, 0.4863], ["Te", "2e", 0.6007, 0.25, 0.8643]], "relaxed_in": "r²SCAN+rVV10", "starting_structure": "a calculated one from the Alexandria database"}, "values": {"mean_charges_e": {"Ag": 0.26, "Y": 1.8, "Cu": 0.06, "Te": -0.71}, "charges_of_unlike_sites_e": {"Te1": -0.7, "Te2": -0.57, "Te3": -0.85}, "mean_basin_volumes_Å3": {"Ag": 19.9, "Y": 16.3, "Cu": 14.2, "Te": 35.6}}, "ground_state": {"method": "r²SCAN+rVV10", "program": "our DFT code", "energy_above_hull_meV_per_atom": 101, "magnetic_order": "none"}, "run_times": {"this_property": ["Our DFT code, r²SCAN+rVV10 single point with Bader charges (12 atoms, 300 k-points): 27 s on 16 vCPUs (Intel Xeon)."]}}